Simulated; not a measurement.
{"formula": "TiSi2", "space_group": "P6_222", "property": "phonon-limited electrical resistivity", "method": {"name": "Harmonic phonons and their coupling to the electrons by linear response in r²SCAN, without spin–orbit coupling, and then the Boltzmann equation, whose result our own script scales to the converged plasma energy", "program": "dft", "known_error": "In our tests it gave 0.35 to 1.6 times the measured resistivities of 37 compounds, and typically 0.85 times."}, "notes": ["The mesh of phonons stands for a supercell 13 Å wide. The electrons' smearing of 0.4 eV, with which the phonons were calculated, can hide a weak charge-density wave. For the sums over the Fermi surface, the phonons and their coupling were interpolated onto a much denser mesh.", "The resistivity that is given without an axis is the inverse of the conductivity's mean over directions, the mean free path is a mean too, and the plasma energy a root mean square.", "In our tests on 20 superconductors, λ in r²SCAN was typically 1.5 times the value inferred from experiment."], "caution": "Some of these results are doubtful; see the notes after them.", "structure": {"cell": {"a": 4.708, "c": 6.555}, "sites": [["Ti", "3c", 0.5, 0, 0], ["Si", "6i", 0.1615, 0.323, 0]], "relaxed_in": "r²SCAN", "starting_structure": "a calculated one from the Materials Cloud three-dimensional crystals database, as copied in the data set Massive Atomic Diversity"}, "values": {"resistivity_300K_microohm_cm": 14, "resistivity_by_axis_300K_microohm_cm": {"a": 12, "c": 18}, "resistivity_rise_300K_percent_per_K": 0.42, "resistivity_77K_microohm_cm": 0.87, "resistivity_of_8nm_wire_along_best_of_three_axes_300K_microohm_cm": 24, "current_weighted_mean_free_path_300K_nm": 9.7, "drude_lifetime_300K_fs": 14, "electronic_thermal_conductivity_by_wiedemann_franz_300K_W_per_m_K": 54, "plasma_energy_eV": 5.0, "plasma_energy_by_axis_eV": {"a": 5.3, "c": 4.4}, "root_mean_square_fermi_speed_1e6_m_per_s": 0.59, "states_of_both_spins_at_fermi_level_per_eV_per_atom": 0.39, "electron_phonon_coupling_lambda": 0.34, "transport_electron_phonon_coupling": 0.34, "phonon_energy_below_which_half_of_the_transport_coupling_lies_meV": 33, "phonon_energy_below_which_half_of_the_resistivity_at_77K_lies_meV": 27}, "measured": ["Measured on TiSi2 (Fddd): plasma energy 4.2 eV (Drude fit to optical constants).", "Measured on TiSi2 (Fddd): plasma energy 4.2 eV (optical).", "Measured on TiSi2 (Fddd): resistivity 17 μΩ cm (silicide on bulk Si).", "Measured on TiSi2 (C54, Fddd): resistivity 15 μΩ cm.", "Measured on TiSi2 (Fddd): resistivity 16.7 μΩ cm (bulk).", "Measured on TiSi2 (Fddd): resistivity 16.9 μΩ cm (295 K).", "Measured on TiSi2 (C54, Fddd): resistivity 18 μΩ cm.", "Measured on TiSi2 (Fddd): resistivity 15 μΩ cm (bulk).", "Measured on TiSi2 (C54, Fddd): resistivity 15 μΩ cm (approximate)."], "ground_state": {"method": "r²SCAN", "program": "dft", "energy_above_hull_meV_per_atom": 38, "magnetic_order": "none"}, "notes_on_the_results": {"notes": ["In μΩ cm, the resistivity is 1207 times the transport coupling, λ_tr, over the square of the plasma energy in eV, times 0.87 for how fully 300 K excites the phonons, and times 0.98 for the rest: the current favours the states that scatter least, and the bands change within kT of the Fermi level. The rise with temperature and the value at 77 K are by Ziman's formula, which at 77 K lay 10 to 80% above the full Boltzmann equation in our tests.", "The wire is a square one along a, the best of three directions at right angles, whose walls scatter every electron diffusely. Wires in other directions may differ: in our two tests on cubic metals, they gave up to 7% more in NiAl, and about twice as much in ReO₃.", "The mean free path isn't scaled to the converged plasma energy, and its convergence with the mesh for the Fermi surface wasn't checked. With an eighth of the points on the mesh for the Fermi surface, the resistivity comes out within 1%, and the wire's differs by 3%. The full mesh's density of states is within 3% of the converged one. The phonons' own mesh wasn't refined. At q = (0.5, 0, 0) and q = (0.5, 0, 0.5) in the reciprocal axes of the cell that is given, where a distortion would double the primitive cell, the phonons are merely interpolated, so an instability there could be missed.", "The remaining notes are on the crystal's structure and ground state.", "The crystal lies 38 meV per atom above another structure of this formula, one from the Materials Project in space group Cmcm.", "Another structure of this formula, a measured one (COD 1532210) in space group Fddd, lies 15 meV per atom below the crystal."]}, "run_times": {"this_property": ["r²SCAN single point, 2 runs (9 atoms): 7 s (100 k-points) and 15 s (968 k-points) on 4 vCPUs (AMD EPYC).", "r²SCAN relaxation (9 atoms, 384 k-points, 4 steps): 16 s on 4 vCPUs (AMD EPYC).", "r²SCAN DFPT electron–phonon coupling with its ground state, Boltzmann resistivity and Eliashberg equations (9 atoms, 486 k-points, 18-point q-mesh, 9,216-point fine k- and q-mesh): 55 min on 60 vCPUs (Intel Xeon).", "Together these used 55 vCPU-hours."]}}